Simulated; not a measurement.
{"formula": "TlHgIrF6", "space_group": "P-31c", "property": "Mössbauer parameters", "of": {"nucleus": "193Ir"}, "method": {"name": "r²SCAN", "program": "dft", "known_error": "These runs use's own PAW data, which differ from the ground state's."}, "notes": ["Spin–orbit coupling is left out, which can move the gradients at and beside Tl, Hg and Ir. In our tests it moved some heavy elements' by next to nothing, and Bi's in Bi₂Se₃ by over half.", "The remaining notes are on the crystal's structure and ground state.", "In our tests on compounds of Rh, Ir, Pd, Pt or Au with oxygen or a halogen, the gap in r²SCAN was typically 30 to 50% narrower than HSE06's, which may itself be too wide.", "With spin–orbit coupling a gap in r²SCAN is usually too narrow, so it needn't be nearer the real one than the gap without."], "values": {"sites": {"Ir": {"isomer_shift_mm_per_s": -2.72, "quadrupole_splitting_mm_per_s": -0.96, "Vzz_1e21_V_per_m2": -6.19, "asymmetry": 0, "Vzz_axis": "along c"}}}, "structure": {"cell": {"a": 6.008, "c": 10.656}, "sites": [["Tl", "2b", 0, 0, 0], ["Hg", "2c", "1/3", "2/3", 0.25], ["Ir", "2d", "2/3", "1/3", 0.25], ["F", "12i", 0.0454, 0.3875, 0.6529]], "relaxed_in": "r²SCAN", "starting_structure": "a calculated one from the Alexandria database"}, "ground_state": {"method": "r²SCAN", "program": "dft", "energy_above_hull_meV_per_atom": 44, "magnetic_order": "none"}, "notes_on_the_results": {"notes": ["The parameters are for atoms at rest. Velocities are for the γ ray of 73 keV. The splitting has the sign of eQVzz, for the ground level's tabulated quadrupole moment Q of +751 mb (Stone, IAEA, INDC(NDS)-0833, 2021).", "By Löwdin's projections in the DFT code, Ir's d orbitals hold 7.07 electrons, and dxy + dx²−y² − (dxz + dyz)/2 − dz² is −0.24, with z along the axis of Vzz. These counts move charge from anions to cations, so they compare only between sites with like neighbours, and to about 0.03 electron. A positive imbalance makes Vzz more positive, but uneven p orbitals, which aren't counted, often outweigh it.", "The isomer shift is against Ir metal, from the density at the nucleus by a straight line that is fitted to the measured shifts of 7 sites. So few sites make the known error itself unsure, and five of them are complex ions, which we calculated in salts of our own choice."]}, "run_times": {"this_property": ["r²SCAN single point with electric field gradients (18 atoms, 144 k-points): 62 s on 4 vCPUs (Intel Xeon).", "r²SCAN single point (18 atoms, 144 k-points): 39 s on 4 vCPUs (Intel Xeon).", "Together these used 6.7 vCPU-minutes."]}}